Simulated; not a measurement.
{"formula": "Mn", "space_group": "I-43m", "property": "dilute substitutional solute", "of": {"solute": "Sb"}, "method": {"name": "r²SCAN supercell, relaxed in a fixed cell and corrected for its strain", "program": "dft", "known_error": "In pure non-magnetic metals, plain r²SCAN missed 22 measured heats of solution by 0.13 eV on average and up to 0.5, 32 changes of volume by 0.6 Å³ and up to 3.8, with transition metals' the worst, and 18 bindings with a vacancy by 0.07 eV and up to 0.2, and all three heats at saturation were 0.3 to 0.7 eV too high; no magnet was checked in this functional."}, "notes": ["No site between the atoms was calculated. Each relaxation kept its starting symmetry, so a lower form with less would have been missed. Zero-point motion and the entropy of vibrations are left out.", "An element's sites are numbered in the order in which the structure lists them.", "The remaining notes are on the crystal's structure and ground state.", "A real form can lie above another if it is made at high pressure or temperature. DFT can also misrank two forms, as r²SCAN puts rutile above anatase, and hcp Co above bcc.", "r²SCAN can give a metal moments that are too large, or that the real one lacks, and can choose the wrong order.", "r²SCAN's large moments on Mn made several metals' volumes over 5% too large in our tests."], "caution": "The crystal's structure or ground state is in some doubt; see the notes after the results.", "structure": {"cell": {"a": 9.396}, "sites": [["Mn", "2a", 0, 0, 0], ["Mn", "8c", 0.1697, 0.1697, 0.1697], ["Mn", "24g", 0.0966, 0.0966, 0.7104], ["Mn", "24g", 0.1417, 0.1417, 0.4574]], "relaxed_in": "r²SCAN", "starting_structure": "a measured one from the Crystallography Open Database"}, "values": {"replaces": "Mn", "site": ["Mn", "8c", 0.1697, 0.1697, 0.1697], "heat_of_solution_from_its_element_eV": -0.15, "the_same_with_the_replaced_atom_put_in_its_reference_form_eV": -0.26, "heat_of_solution_at_saturation_eV": null, "change_of_volume_Å3_per_solute_atom": 3.6}, "ground_state": {"method": "r²SCAN", "program": "dft", "energy_above_hull_meV_per_atom": 119, "magnetic_order": "ferrimagnetic"}, "notes_on_the_results": {"notes": ["One atom of Sb took the place of one of Mn in a ferrimagnetic supercell of 58 atoms that repeats every 9.4 Å, and the atoms were relaxed in the fixed cell. Each of four unlike sites was calculated.", "Its heat of solution on Mn2 is −0.26 eV, counted from rhombohedral Sb (space group R-3m). It would be −0.20 eV on Mn3, 0.02 eV on Mn4 and 0.28 eV on Mn1. At saturation the heat on Mn2 is 0.27 eV, with a chemical potential, counted from the element at 0 K, of −0.53 eV for Sb, in equilibrium with solid Mn₃Sb (structure by analogy). That heat depends on how stable solid Mn₃Sb really is, for which only a predicted structure was used. The higher that is, the less dissolves. The heats in these notes put the replaced atom in its element's reference form, which by this method lies 119 meV per atom below the host. That lowers them by as much, or by more where a compound sets one. The heat at saturation isn't settled for this form of the host, and is only for information.", "Relaxing moves the nearest atoms: 16 Mn by 0.03 Å outwards on average. By the cell's stress and the host's bulk modulus, each atom of Sb would swell the crystal by 3.6 Å³, or 25% of a mean atom's volume. The Sb has next to no moment. It changes the crystal's net moment by −0.90 μB.", "The remaining notes are on the crystal's structure and ground state.", "Its volume ends 17% larger than in the measured structure from which it began, which is beyond the usual error.", "Another structure of this formula, in space group Im-3m, lies 119 meV per atom below the crystal."]}, "run_times": {"this_property": ["Choice of a supercell: 2 s on 16 vCPUs (AMD EPYC).", "r²SCAN single point, 5 runs (spin-polarised): from 79 s (29 atoms, 8×8×8 k-mesh) to 5.2 min (58 atoms, 256 k-points) on 16 vCPUs, summing to 14 min.", "r²SCAN single point, 2 runs (58 atoms, 256 k-points, spin-polarised): 7.5 to 8.6 min each on 32 vCPUs (AMD EPYC).", "r²SCAN relaxation in a fixed cell, 8 runs (58 atoms, 3×3×3 k-mesh, spin-polarised): from 95 s (5 steps) to 7.2 min (6 steps) on 16 vCPUs (AMD EPYC), summing to 26 min.", "Together these used 19 vCPU-hours.", "Its runs, timed or not, include those on the perfect crystal, but not any shared ones behind its elements' energies and its competing phases."]}}